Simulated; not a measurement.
{"formula": "EuCm3(PO4)4", "space_group": "Cm", "property": "magnetic ground state among collinear orders", "method": {"name": "r²SCAN", "program": "dft", "known_error": "On compounds of Ce, Yb and the actinides in our tests, it told rightly whether a magnet has a net moment or is an antiferromagnet in 29 of 41, and gave moments to 30 of 43 that have no magnetic order."}, "notes": ["The moments are spins alone, and a site's is that within a sphere whose radius is about 0.4 of its atom's shortest bond.", "A label such as Cm1 counts that element's sites, in the structure's order.", "Nearly all the compounds of Cm from which the hull is built are copies of like elements' compounds, so a missing competing phase is likelier than usual.", "r²SCAN puts Eu's filled 4f levels too high, which narrows the gap of a compound of divalent Eu or closes it, and its volume can be 5% too small. It also binds trivalent Eu too weakly, by about 0.6 eV for each Eu atom beyond its usual error, in our test against measurement.", "Beside the open 4f shell of trivalent Ce, Eu or Yb, the gap in r²SCAN usually opens at the 4f levels, and was 4 to 8 times too narrow in our tests on five oxides."], "caution": "Some of these results are doubtful; see the notes after them.", "structure": {"cell": {"a": 9.389, "b": 7.06, "c": 9.39, "beta": 97.51}, "sites": [["Eu", "2a", -0.0002, 0, -0.0003], ["Cm", "2a", 0.1253, 0, 0.6247], ["Cm", "2a", 0.4999, 0, 0.4994], ["Cm", "2a", 0.625, 0, 0.1236], ["P", "2a", 0.2493, 0, 0.2483], ["P", "2a", 0.3741, 0, 0.8754], ["P", "2a", 0.751, 0, 0.7503], ["P", "2a", 0.875, 0, 0.3739], ["O", "2a", 0.2112, 0, 0.884], ["O", "2a", 0.24, 0, 0.4113], ["O", "2a", 0.3841, 0, 0.7124], ["O", "2a", 0.4123, 0, 0.2397], ["O", "2a", 0.712, 0, 0.3826], ["O", "2a", 0.741, 0, 0.9127], ["O", "2a", 0.8851, 0, 0.2113], ["O", "2a", 0.9144, 0, 0.7428], ["O", "4b", 0.1746, 0.3281, 0.6727], ["O", "4b", 0.1724, 0.1719, 0.1715], ["O", "4b", 0.4514, 0.328, 0.4514], ["O", "4b", 0.4511, 0.1724, 0.952]], "relaxed_in": "r²SCAN", "starting_structure": "a guess, made by putting other elements into another crystal's structure, with its cell estimated from like compounds, by learned potentials and a fit to DFT's volumes"}, "values": {"magnetic_order": "ferrimagnetic", "kind_of_order_is_decided_in_this_method": false, "net_moment_μB_per_formula_unit": 13.0, "magnetisation_T": 0.49, "site_moments_μB": {"Eu": 5.99, "Cm1": 6.46, "Cm2": -6.47, "Cm3": 6.44}, "list_of_orders": [{"order": "the ground state's order (spins opposed in all of the Cm2–Cm3 pairs at 3.86 Å, all of the Cm1–Cm2 pairs at 3.86 Å and all of the Cm2–Cm3 pairs at 5.83 Å)", "energy_meV_per_magnetic_atom": -9.9}, {"order": "spins opposed in all of the Cm2–Cm3 pairs at 3.86 Å, all of the Cm1–Cm2 pairs at 3.86 Å and 2/3 of the Cm2–Cm3 pairs at 5.83 Å", "energy_meV_per_magnetic_atom": -9.8}, {"order": "spins opposed in all of the Cm2–Cm3 pairs at 3.86 Å, 1/3 of the Cm1–Cm2 pairs at 3.86 Å and 1/3 of the Cm2–Cm3 pairs at 5.83 Å", "energy_meV_per_magnetic_atom": -6.1}, {"order": "parallel spins", "energy_meV_per_magnetic_atom": 0}, {"order": "Cm opposed to Eu", "energy_meV_per_magnetic_atom": 32}]}, "ground_state": {"method": "r²SCAN", "program": "dft", "energy_above_hull_meV_per_atom": 9}, "notes_on_the_results": {"notes": ["By their coarse meshes of k-points, the list's energies can be several meV off.", "Its Eu has a moment of about 6 μB, which marks it as trivalent, or nearly so. The real trivalent ion has no moment in its ground state, since its orbital moment, which is left out here, cancels its spin. r²SCAN also puts its one empty majority-spin 4f level at or just above the Fermi level, which closes any real gap or makes it far too narrow.", "The magnetic order is undecided, since the lowest states are too close to rank with confidence. One of them has opposed spins and no net moment, and the values are for another. Cm spins are opposed in all of the Cm1–Cm2 pairs at 3.85 Å and in all of the Cm2–Cm3 pairs at 3.86 Å.", "No state is clearly lower than this one, of those found from 35 collinear starts. The list's distances and energies, per Eu or Cm atom, are from rougher runs with fewer k-points, on the structure relaxed from parallel spins. With the two compared states relaxed and with the full k-points, this state lies 4.4 meV per Eu or Cm atom below parallel spins. The list leaves out further states, from −6.0 up.", "Its bands and formation energy have no values with spin–orbit coupling, since the further runs for that didn't find the crystal's gap again, even without the coupling.", "The sizes of their spin moments in μB with the coupling, and in brackets without it, are: Eu 6.01 (6.01), Cm 6.26 (6.45), net 12.84 (13.00) per formula unit."]}}